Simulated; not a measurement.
{"formula": "Cu3Au8Al2", "space_group": "Cmmm", "property": "orbital make-up of the electronic states", "method": {"name": "r²SCAN, with Löwdin's projections of the states", "program": "our DFT code", "known_error": "In our tests on 61 crystals, our DFT code and VASP agreed within 0.05 eV on a centre and 1 point on a share nine times in ten, but another choice of orbitals often changes a share by 10 to 60% of itself, and typically moves a centre by 0.1 eV, or by 0.3 for an early metal's d and 0.7 for a metal's p."}, "notes": ["Our DFT code projects the states on free atoms' orbitals, made orthogonal by Löwdin's method, and our own script averages over energy, so counts and shares are approximate.", "A shell's centre is the mean energy of the middle 80% of its filled states, over all its element's atoms, and its marks are the means around their 10% and 90% points. Its count includes its share of the bonds, so a formally empty shell has one too.", "Energies are from the Fermi level, and states are counted down to −12 eV, or −17 for Al 3p. A shell may have gaps between its marks, so its centre is a mean and needn't be a level. Weight in a distant band can pull a mark far out, and the centre too.", "Densities of states are of both spins, and are converged to about 5%, except beside narrow peaks and in dips. Those at the Fermi level are averaged over about 0.1 eV, so beside a steep edge they take in its tail.", "These states are calculated without spin–orbit coupling, which would split Au 5d."], "caution": "Some of these results are doubtful; see the notes after them.", "structure": {"cell": {"a": 8.413, "b": 12.688, "c": 4.148}, "sites": [["Cu", "2a", 0, 0, 0], ["Cu", "4h", 0.2393, 0, 0.5], ["Au", "4j", 0, 0.1361, 0.5], ["Au", "4j", 0, 0.3822, 0.5], ["Au", "8p", 0.251, 0.1286, 0], ["Al", "4i", 0, 0.2557, 0]], "relaxed_in": "r²SCAN", "starting_structure": "a calculated one from the Alexandria database"}, "values": {"filled_shells": {"Cu 3d": {"electrons_per_atom": 9.8, "centre_eV": -2.51, "lower_mark_eV": -4.6, "upper_mark_eV": -1.7}, "Au 5d": {"electrons_per_atom": 9.7, "centre_eV": -4.83, "lower_mark_eV": -6.4, "upper_mark_eV": -2.8}, "Al 3p": {"electrons_per_atom": 2.5, "centre_eV": -4.27, "lower_mark_eV": -7.3, "upper_mark_eV": -0.6}}, "states_at_the_fermi_level_per_eV_per_atom": 0.32, "mean_states_per_eV_per_atom_in_ranges_from_the_fermi_level": {"−1.5 to 0 eV": 0.35, "−0.3 to 0 eV": 0.34, "0 to 0.3 eV": 0.3, "0 to 1.5 eV": 0.29}, "shares_at_the_fermi_level_percent": {"Al 3p": 22, "Au 5d": 18, "Cu 3d": 8, "the rest": 52}, "states_at_the_fermi_level_per_eV_per_atom_of_its_element": {"Cu 3d": 0.11, "Au 5d": 0.094, "Al 3p": 0.45}}, "ground_state": {"method": "r²SCAN", "program": "our DFT code", "energy_above_hull_meV_per_atom": 60, "magnetic_order": "none"}, "notes_on_the_results": {"notes": ["Within 1.5 eV of the Fermi level the density of states, per eV and atom and averaged over about 0.1 eV, is highest (0.52) at the lower end of that range. Within 1.5 eV of the Fermi level it is lowest (0.24) at +1.30 eV.", "The rest of the states lies in shells that aren't named, such as most elements' outer s, or in no orbital, as between the atoms. At the Fermi level it is so large that the named shells are a poor description. Most metals' empty p shells aren't projected on, so their neighbours' counts and shares take in part of that weight."]}, "run_times": {"this_property": ["Our DFT code, r²SCAN single point with density of states (13 atoms, 225 k-points, 1,600-point k-mesh for the density of states): 82 s on 16 vCPUs (Intel Xeon)."]}}